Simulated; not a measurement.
{"formula": "CoNi", "space_group": "P4/mmm", "property": "plasma frequency and Fermi velocity", "method": {"name": "r²SCAN", "program": "The DFT code and BoltzTraP2 26.3.1", "known_error": "In our tests on 28 metals, its plasma frequencies missed the measured ones by 13% in the median and were mostly too high, most of all in the magnets Fe and FeSn, at 1.7 and 2.6 times the measured."}, "notes": ["BoltzTraP2 interpolated the bands from 770 irreducible k-points. The sums over the Fermi surface are at 300 K, without spin–orbit coupling. The plasma frequency is Drude's, unscreened. All electrons are taken to have one mean free path λ, which isn't calculated. Correlations that make electrons heavier are left out.", "These are the figures of the magnetic order that is given, and can change much with that order.", "The remaining notes are on the crystal's structure and ground state.", "r²SCAN puts the magnetic metals Cr, Fe and Co too low in energy beside many of their compounds, so one that has been made can seem unstable, most of all where that element is among its competing phases.", "r²SCAN can give a metal moments that are too large, or that the real one lacks, and can choose the wrong order."], "values": {"plasma_frequency_eV": 7.44, "rms_fermi_velocity_1e5_m_per_s": 6.11, "resistivity_times_mean_free_path_1e-16_ohm_m2": 6.46, "lowest_plasma_frequency_eV": 7.17, "highest_plasma_frequency_eV": 7.57, "resistivity_times_mean_free_path_along_best_axis_1e-16_ohm_m2": 6.08, "resistivity_times_mean_free_path_along_worst_axis_1e-16_ohm_m2": 7.36, "spin_polarisation_of_current_percent": 44}, "structure": {"cell": {"a": 2.43, "c": 3.602}, "sites": [["Co", "1a", 0, 0, 0], ["Ni", "1d", 0.5, 0.5, 0.5]], "relaxed_in": "r²SCAN", "starting_structure": "a calculated one from the Alexandria database"}, "ground_state": {"method": "r²SCAN", "program": "dft", "energy_above_hull_meV_per_atom": 12, "magnetic_order": "ferromagnetic"}, "notes_on_the_results": {"notes": ["The plasma frequency is 7.57 eV in the ab plane and 7.17 along c, with a root mean square of 7.44.", "The resistivity times λ is 6.08 × 10⁻¹⁶ Ω m² in the ab plane and 7.36 along c, with a harmonic mean of 6.46.", "The mean plasma frequency is 6.31 eV for the majority spin and 3.94 eV for the minority spin, which add in squares. In these sums the two spins have 0.13 and 0.47 states per eV and atom, with root-mean-square velocities of 11.1 and 3.66 × 10⁵ m/s. With one relaxation time, the current's spin polarisation is 44%, in favour of the majority spin.", "The remaining notes are on the crystal's structure and ground state.", "The crystal lies 12 meV per atom above another structure of this formula, one from our own calculations in space group Pmma."]}, "run_times": {"this_property": ["r²SCAN single point with band energies, 3 runs (2 atoms, 9,386 k-points, spin-polarised): from 42 s (bands at 312 k-points) to 46 s (bands at 320 k-points) on 4 vCPUs (AMD EPYC), summing to 2.2 min.", "BoltzTraP2, band interpolation and Boltzmann transport, 2 runs (2 atoms, 9 bands): 12 s (312 irreducible k-points) and 15 s (770 irreducible k-points) on 4 vCPUs (AMD EPYC).", "Together these used 11 vCPU-minutes."]}}